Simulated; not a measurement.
{"formula": "Cu2WO4", "space_group": "P-1", "property": "orbital make-up of the electronic states", "method": {"name": "r²SCAN, with Löwdin's projections of the states", "program": "our DFT code", "known_error": "In our tests on 61 crystals, our DFT code and VASP agreed within 0.05 eV on a centre and 1 point on a share nine times in ten, but another choice of orbitals often changes a share by 10 to 60% of itself, and typically moves a centre by 0.1 eV, or by 0.3 for an early metal's d and 0.7 for a metal's p."}, "notes": ["Our DFT code projects the states on free atoms' orbitals, made orthogonal by Löwdin's method, and our own script averages over energy, so counts and shares are approximate.", "A shell's centre is the mean energy of the middle 80% of its filled states, over all its element's atoms, and its marks are the means around their 10% and 90% points. Its count includes its share of the bonds, so a formally empty shell has one too.", "What a shell has below the lowest energy that is counted, as in the 2s bands of N, O and F, is left out, so its count can be short.", "Energies are from the valence-band top, and states are counted down to −12 eV. A shell may have gaps between its marks, so its centre is a mean and needn't be a level. Weight in a distant band can pull a mark far out, and the centre too.", "The shares of the highest filled and the lowest empty state are means over any states that are degenerate with them. Those within 0.3 eV can differ, since a flatter band nearby can outweigh that state.", "The rest of the states lies in shells that aren't named, such as most elements' outer s, or in no orbital, as between the atoms. Most metals' empty p shells aren't projected on, so their neighbours' counts and shares take in part of that weight.", "These states are calculated without spin–orbit coupling, which would split W 5d.", "The remaining notes are on the crystal's structure and ground state.", "r²SCAN binds monovalent Cu in oxides too weakly against divalent Cu and the metal, by about 0.1 eV for each Cu atom in our test against measurement. So it makes Cu₂O unstable against CuO and Cu, though the real one is stable.", "r²SCAN puts Cu's and Ag's filled d levels too high, so such a compound's gap is typically 0.8 to 1.5 eV too narrow, and can close."], "caution": "The crystal's structure or ground state is in some doubt; see the notes after the results.", "values": {"filled_shells": {"Cu 3d": {"electrons_per_atom": 9.6, "centre_eV": -1.56, "lower_mark_eV": -3.6, "upper_mark_eV": -0.7}, "W 5d": {"electrons_per_atom": 3.2, "centre_eV": -6.35, "lower_mark_eV": -8.0, "upper_mark_eV": -2.3}, "O 2p": {"electrons_per_atom": 4.9, "centre_eV": -5.28, "lower_mark_eV": -7.7, "upper_mark_eV": -2.8}}, "shares_within_0.3_eV_of_the_valence_band_top_percent": {"Cu 3d": 73, "O 2p": 15, "W 5d": 3, "the rest": 8}, "shares_within_0.3_eV_of_the_conduction_band_bottom_percent": {"W 5d": 55, "O 2p": 21, "Cu 3d": 6, "the rest": 18}, "shares_of_the_highest_filled_state_percent": {"Cu 3d": 75, "O 2p": 15, "W 5d": 2, "the rest": 7}, "shares_of_the_lowest_empty_state_percent": {"W 5d": 57, "O 2p": 18, "Cu 3d": 5, "the rest": 20}}, "structure": {"cell": {"a": 5.861, "b": 7.891, "c": 8.141, "alpha": 110.18, "beta": 95.09, "gamma": 92.99}, "sites": [["Cu", "1a", 0, 0, 0], ["Cu", "1b", 0, 0, 0.5], ["Cu", "2i", 0.1282, 0.3616, 0.048], ["Cu", "2i", 0.1429, 0.2423, 0.3368], ["Cu", "2i", 0.2192, 0.7041, 0.4012], ["W", "2i", 0.3476, 0.638, 0.7748], ["W", "2i", 0.4913, 0.072, 0.82], ["O", "2i", 0.1342, 0.6644, 0.6026], ["O", "2i", 0.139, 0.5417, 0.8756], ["O", "2i", 0.2494, 0.0651, 0.6695], ["O", "2i", 0.28, 0.8216, 0.2472], ["O", "2i", 0.2921, 0.9226, 0.9488], ["O", "2i", 0.4196, 0.287, 0.0085], ["O", "2i", 0.4341, 0.1735, 0.2867], ["O", "2i", 0.4891, 0.4537, 0.6582]], "relaxed_in": "r²SCAN", "starting_structure": "a calculated one from the Open Quantum Materials Database"}, "ground_state": {"method": "r²SCAN", "program": "our DFT code", "energy_above_hull_meV_per_atom": 54, "magnetic_order": "none"}, "notes_on_the_results": {"notes": ["The remaining notes are on the crystal's structure and ground state.", "The crystal's relaxation began in space group P1 with 28 atoms in the primitive cell, and ended within 0.03 Å of the higher symmetry of space group P-1.", "Learned potentials relaxed some other structures of this formula and put them higher, and DFT didn't calculate them, so one may still be lower."]}, "run_times": {"this_property": ["Our DFT code, r²SCAN single point with density of states (28 atoms, 80 k-points, 640-point k-mesh for the density of states): 2.2 min on 16 vCPUs (AMD EPYC)."]}}